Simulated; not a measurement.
{"formula": "VPd14Sn", "space_group": "P4/mmm", "property": "Mössbauer parameters", "of": {"nucleus": "119Sn"}, "method": {"name": "r²SCAN", "program": "dft", "known_error": "In our tests its isomer shifts missed 27 measured ones by 0.12 mm/s on average, and its splittings were typically a quarter off, and too large for tin(II)."}, "notes": ["The parameters are for atoms at rest. Velocities are for the γ ray of 23.87 keV. The splitting has the sign of eQVzz, for the excited level's tabulated quadrupole moment Q of −132 mb (Stone, IAEA, INDC(NDS)-0833, 2021).", "The hyperfine field rests on the calculated magnetic order, leaves out its orbital and dipolar parts, and isn't given as a value. At Sb in Pd₂MnSb it was 15% too large (Phys. Rev. C 13, OSTI 7362589).", "The isomer shift is against CaSnO₃ or SnO₂, from the density at the nucleus by a straight line that is fitted to the measured shifts of 27 sites. How well it ranks similar crystals hasn't been tested.", "Spin–orbit coupling is left out, which can move the gradients at and beside Sn. In our tests it moved some heavy elements' by next to nothing, and Bi's in Bi₂Se₃ by over half.", "The gradients are those of the magnetic state, whose order, uneven filling of the orbitals or slight distortion can give a site a gradient or an asymmetry that the structure's symmetry forbids.", "The remaining notes are on the crystal's structure and ground state.", "r²SCAN can give a metal moments that are too large, or that the real one lacks, and can choose the wrong order."], "values": {"sites": {"Sn": {"isomer_shift_mm_per_s": 1.37, "quadrupole_splitting_mm_per_s": 0.17, "Vzz_1e21_V_per_m2": -2.03, "asymmetry": 0, "Vzz_axis": "along c", "contact_hyperfine_field_T": null}}}, "structure": {"cell": {"a": 5.561, "c": 7.805}, "sites": [["V", "1a", 0, 0, 0], ["Pd", "1b", 0, 0, 0.5], ["Pd", "1d", 0.5, 0.5, 0.5], ["Pd", "2e", 0, 0.5, 0.5], ["Pd", "2f", 0, 0.5, 0], ["Pd", "8r", 0.2464, 0.2464, 0.2462], ["Sn", "1c", 0.5, 0.5, 0]], "relaxed_in": "r²SCAN", "starting_structure": "a calculated one from the Alexandria database"}, "ground_state": {"method": "r²SCAN", "program": "dft", "energy_above_hull_meV_per_atom": 31, "magnetic_order": "ferromagnetic"}, "notes_on_the_results": {"notes": ["At Sn the calculation gives a contact hyperfine field of −7.4 T, counted as positive along the crystal's net spin moment.", "By Löwdin's projections, Sn's valence shell holds 1.29 s and 2.62 p electrons, of which the p orbital along the axis of Vzz holds 0.88 electrons, and the two across it 0.87 each on average. These counts move charge from anions to cations, so they compare only between sites with like neighbours, and to about 0.03 electron. In our tests an imbalance of under 0.2 electron followed the gradient poorly. In a few test crystals an s electron was worth about +3.6 mm/s of shift, and a p electron −0.4."]}, "run_times": {"this_property": ["r²SCAN single point with electric field gradients, 2 runs (16 atoms, spin-polarised): 89 s (392 k-points) and 2.2 min (768 k-points) on 16 vCPUs (Intel Xeon).", "r²SCAN single point (16 atoms, 1,152 k-points, spin-polarised): 4.4 min on 16 vCPUs (Intel Xeon).", "Together these used 2.2 vCPU-hours."]}}